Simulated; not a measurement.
{"material": "amorphous MgO on InAs", "family": "amorphous insulators on silicon, germanium and other cubic channels", "design": {"channel": "InAs", "host": "Mg", "guest": null, "share": 0.5, "nitrogen": 0}, "what": "one periodic stack of amorphous MgO and InAs(001), with two interfaces", "formula": "In48Mg98As40O110", "method": "A stack is periodic, with two abrupt interfaces on InAs(001), and has no native oxide, interlayer, hydrogen or fixed charge. Both of the channel's faces end in In. The insulator has just enough extra anions to take the electrons of the faces' cut bonds. The insulator was melted and quenched between the faces by the learned potential PET-MAD, with every mass set to 25 u, under restraints that keep the channel whole, its back bonds free of anions, the anions apart and the film unpolarised. Then r²SCAN relaxed it for up to about eight steps at one k-point, with the channel's inner planes held, and lined up the two sides by the potentials at their atoms. The insulator's edges are medians over 6 cells of the glass alone, which PET-MAD quenched and r²SCAN relaxed. They are from PBE0 with 1/ε∞ of exact exchange, in one snapshot of PET-MAD's zero-point and 300 K vibrations. The channel's edges are HSE06's at r²SCAN's lattice, with the valence edge raised as spin–orbit coupling raises r²SCAN's. The code is our DFT code, but for the channel's lattice and spin–orbit shift and the glass's ε∞, which are VASP's.", "check_against_measurements": {"summary": "This method failed its check, against internal photoemission from one group on 12 channels and photoemission from seven groups on silicon. Between channels, a change in the insulator's conduction edge over the channel's valence edge was 0.68 eV off (root mean square), where 0.5 was allowed and predicting no change gives 0.70. A change of insulator was 0.69 eV off for electrons, against 0.64, and 0.87 for holes, against 0.92. Without silica, both were about twice as far off as predicting no change. Against internal photoemission, the conduction edges of insulators other than silica lay 0.5 eV too low on silicon, on average, and 0.5 eV too high on germanium. Barriers for holes were 0.7 eV too high on average, and Al₂O₃'s and HfO₂'s on silicon 0.9 to 2.3 eV too high. Nine of the alloy channels weren't compared, SiGe among them. The channel's gap, which the barrier for electrons subtracts, is unchecked, as are the density, the permittivity and the bonds.", "properties": {}}, "caveats": ["The potential feels no long-range field, and it sets where the ions near the interface end up, and so the interface's dipole. Melting eight pairs again in r²SCAN moved their mean barriers by up to 0.7 eV, and the standard errors leave that out.", "A stack has a gap if r²SCAN gives it over 0.3 eV at its one k-point. The others are averaged in, and the mean is unsound if they are the majority.", "By our own rule, a cell is partly crystallised if its cations' strongest Bragg peak is over half a perfect crystal's. Glassy ones have 0.15 to 0.4 of it, and some lie between.", "The hybrid's gaps of these glasses can miss those of real films by about 2 eV either way. Silica's is 9.9 eV against a measured 8.9 (Afanas'ev and Stesmans, 2000)."], "this_stack": {"electron_barrier_ev": 2.613, "hole_barrier_ev": 2.811, "r2scan_gap_at_one_k_point_ev": 1.21}, "mean_of_all_stacks": {"electron_barrier_ev": 2.989, "hole_barrier_ev": 2.435, "percent_with_a_gap": 100.0}, "partly_crystallised": false, "strongest_bragg_peak_of_the_cations": 0.136, "mean_atom_of_the_channel_faces": {"bonds_to_insulator_anions": 2.25, "bonds_to_insulator_cations": 0.938, "bonds_along_the_face": 0.0, "share_with_under_four_bonds": 0.0}, "largest_force_left_ev_angstrom": 0.413, "quench_ps": 13.8, "structure_from_learned_potential": {"lattice_angstrom": [[12.219, 0.0, 0.0], [0.0, 12.219, 0.0], [0.0, 0.0, 34.167]], "sites_fractional": [["In", 0.9873, 0.9736, 0.4475], ["In", 0.2655, 0.2963, 0.4312], ["In", 0.9506, 0.4983, 0.4575], ["In", 0.2554, 0.7704, 0.4251], ["In", 0.4784, 0.9831, 0.4463], ["In", 0.7743, 0.2609, 0.4534], ["In", 0.4919, 0.4932, 0.4523], ["In", 0.7672, 0.7808, 0.453], ["As", 0.1044, 0.401, 0.4005], ["As", 0.3807, 0.1331, 0.4023], ["As", 0.1137, 0.8903, 0.3919], ["As", 0.3882, 0.6191, 0.3993], ["As", 0.6319, 0.3754, 0.4079], ["As", 0.8794, 0.1242, 0.4069], ["As", 0.629, 0.881, 0.4046], ["As", 0.863, 0.6306, 0.4058], ["In", 0.0031, 0.2517, 0.358], ["In", 0.2572, 0.0106, 0.3551], ["In", 0.9946, 0.7437, 0.3565], ["In", 0.2505, 0.5019, 0.3559], ["In", 0.5098, 0.2557, 0.3579], ["In", 0.7527, 0.0039, 0.3582], ["In", 0.5088, 0.754, 0.3572], ["In", 0.7475, 0.5001, 0.3585], ["As", 0.125, 0.125, 0.3129], ["As", 0.375, 0.375, 0.3129], ["As", 0.125, 0.625, 0.3129], ["As", 0.375, 0.875, 0.3129], ["As", 0.625, 0.125, 0.3129], ["As", 0.875, 0.375, 0.3129], ["As", 0.625, 0.625, 0.3129], ["As", 0.875, 0.875, 0.3129], ["In", 0.0, 0.0, 0.2682], ["In", 0.25, 0.25, 0.2682], ["In", 0.0, 0.5, 0.2682], ["In", 0.25, 0.75, 0.2682], ["In", 0.5, 0.0, 0.2682], ["In", 0.75, 0.25, 0.2682], ["In", 0.5, 0.5, 0.2682], ["In", 0.75, 0.75, 0.2682], ["As", 0.125, 0.375, 0.2235], ["As", 0.375, 0.125, 0.2235], ["As", 0.125, 0.875, 0.2235], ["As", 0.375, 0.625, 0.2235], ["As", 0.625, 0.375, 0.2235], ["As", 0.875, 0.125, 0.2235], ["As", 0.625, 0.875, 0.2235], ["As", 0.875, 0.625, 0.2235], ["In", 0.0, 0.25, 0.1788], ["In", 0.25, 0.0, 0.1788], ["In", 0.0, 0.75, 0.1788], ["In", 0.25, 0.5, 0.1788], ["In", 0.5, 0.25, 0.1788], ["In", 0.75, 0.0, 0.1788], ["In", 0.5, 0.75, 0.1788], ["In", 0.75, 0.5, 0.1788], ["As", 0.125, 0.125, 0.1341], ["As", 0.375, 0.375, 0.1341], ["As", 0.125, 0.625, 0.1341], ["As", 0.375, 0.875, 0.1341], ["As", 0.625, 0.125, 0.1341], ["As", 0.875, 0.375, 0.1341], ["As", 0.625, 0.625, 0.1341], ["As", 0.875, 0.875, 0.1341], ["In", 0.0036, 0.0028, 0.0874], ["In", 0.247, 0.2533, 0.0898], ["In", 0.0047, 0.4957, 0.0893], ["In", 0.2508, 0.7518, 0.0863], ["In", 0.4991, 0.0048, 0.0893], ["In", 0.751, 0.2485, 0.0895], ["In", 0.4849, 0.5157, 0.0902], ["In", 0.7495, 0.7514, 0.0901], ["As", 0.1391, 0.3841, 0.0411], ["As", 0.3875, 0.1485, 0.0455], ["As", 0.1321, 0.8839, 0.0381], ["As", 0.392, 0.6524, 0.0376], ["As", 0.6081, 0.376, 0.051], ["As", 0.8856, 0.1399, 0.0415], ["As", 0.6394, 0.8928, 0.0465], ["As", 0.8689, 0.6154, 0.0466], ["In", 0.0014, 0.2779, 0.9949], ["In", 0.2871, 0.0157, 0.0004], ["In", 0.974, 0.7599, 0.005], ["In", 0.2849, 0.5034, 0.9978], ["In", 0.4903, 0.2903, 0.9945], ["In", 0.7844, 0.9909, 0.9991], ["In", 0.5432, 0.7973, 0.9873], ["In", 0.6969, 0.5264, 0.0095], ["Mg", 0.5226, 0.6342, 0.671], ["Mg", 0.8242, 0.4453, 0.9364], ["Mg", 0.8608, 0.4076, 0.5388], ["Mg", 0.3518, 0.7772, 0.5054], ["Mg", 0.9594, 0.9252, 0.8774], ["Mg", 0.3304, 0.614, 0.8163], ["Mg", 0.2518, 0.2979, 0.8407], ["O", 0.164, 0.6308, 0.8102], ["O", 0.3435, 0.4124, 0.4715], ["O", 0.9066, 0.3416, 0.4836], ["Mg", 0.351, 0.1442, 0.7911], ["O", 0.0268, 0.5212, 0.8833], ["Mg", 0.6142, 0.3141, 0.7431], ["O", 0.8093, 0.3138, 0.9003], ["O", 0.5933, 0.4563, 0.8793], ["Mg", 0.39, 0.2902, 0.5987], ["Mg", 0.6647, 0.1324, 0.6881], ["Mg", 0.957, 0.0825, 0.5634], ["Mg", 0.6155, 0.3443, 0.5312], ["O", 0.9919, 0.1899, 0.9432], ["Mg", 0.5437, 0.8399, 0.8869], ["Mg", 0.1671, 0.0999, 0.504], ["Mg", 0.5705, 0.0326, 0.9463], ["O", 0.2049, 0.587, 0.5858], ["Mg", 0.8693, 0.2902, 0.6888], ["O", 0.0237, 0.2234, 0.6901], ["Mg", 0.6376, 0.5195, 0.7844], ["O", 0.0963, 0.035, 0.5967], ["Mg", 0.7738, 0.2719, 0.6127], ["Mg", 0.6983, 0.2431, 0.8275], ["Mg", 0.8789, 0.3719, 0.7725], ["Mg", 0.1851, 0.7173, 0.6697], ["Mg", 0.5879, 0.8772, 0.533], ["Mg", 0.9694, 0.4896, 0.6376], ["Mg", 0.3341, 0.4406, 0.9132], ["Mg", 0.7239, 0.4947, 0.6112], ["O", 0.0538, 0.1863, 0.5369], ["Mg", 0.707, 0.7345, 0.732], ["O", 0.0844, 0.4821, 0.4998], ["Mg", 0.8451, 0.1577, 0.9194], ["Mg", 0.2278, 0.5533, 0.485], ["Mg", 0.0476, 0.9077, 0.7201], ["Mg", 0.3736, 0.8783, 0.8061], ["Mg", 0.3242, 0.6705, 0.5633], ["Mg", 0.5921, 0.8847, 0.6821], ["Mg", 0.8014, 0.9639, 0.6958], ["Mg", 0.8725, 0.0731, 0.82], ["O", 0.5321, 0.1967, 0.7147], ["O", 0.5494, 0.7668, 0.6349], ["O", 0.7347, 0.063, 0.9459], ["O", 0.1872, 0.8688, 0.6929], ["Mg", 0.7628, 0.7507, 0.9405], ["O", 0.4628, 0.0223, 0.7995], ["O", 0.9296, 0.2119, 0.79], ["Mg", 0.381, 0.29, 0.6977], ["O", 0.3843, 0.3059, 0.8011], ["O", 0.6119, 0.0209, 0.5697], ["O", 0.3445, 0.6425, 0.6638], ["Mg", 0.1992, 0.707, 0.7563], ["Mg", 0.2265, 0.9491, 0.5693], ["O", 0.4024, 0.412, 0.9666], ["Mg", 0.4496, 0.4995, 0.5375], ["Mg", 0.7481, 0.949, 0.8999], ["O", 0.4863, 0.5619, 0.7977], ["O", 0.2622, 0.0784, 0.9437], ["Mg", 0.7076, 0.6114, 0.5257], ["O", 0.0852, 0.0451, 0.7446], ["Mg", 0.1143, 0.7227, 0.5816], ["Mg", 0.3162, 0.3051, 0.5195], ["Mg", 0.9418, 0.1202, 0.7394], ["O", 0.7452, 0.5837, 0.7463], ["O", 0.7133, 0.0954, 0.8084], ["O", 0.5532, 0.7256, 0.7163], ["O", 0.2009, 0.1535, 0.8108], ["O", 0.5863, 0.5014, 0.5056], ["Mg", 0.9965, 0.329, 0.9045], ["O", 0.0755, 0.7695, 0.6322], ["Mg", 0.5403, 0.688, 0.5849], ["O", 0.1022, 0.2417, 0.876], ["Mg", 0.7492, 0.4968, 0.8617], ["Mg", 0.9066, 0.8467, 0.7811], ["Mg", 0.493, 0.0521, 0.7379], ["O", 0.9985, 0.7377, 0.5429], ["O", 0.4225, 0.7562, 0.841], ["Mg", 0.1226, 0.924, 0.6412], ["Mg", 0.1195, 0.1154, 0.9158], ["O", 0.24, 0.3195, 0.5716], ["O", 0.0287, 0.6928, 0.9527], ["Mg", 0.3479, 0.0588, 0.6483], ["O", 0.5802, 0.2154, 0.8651], ["Mg", 0.7513, 0.7754, 0.8382], ["O", 0.3281, 0.0696, 0.7396], ["O", 0.8603, 0.0531, 0.8773], ["O", 0.4, 0.3848, 0.6451], ["O", 0.4286, 0.1337, 0.6051], ["O", 0.9092, 0.8458, 0.4753], ["O", 0.2628, 0.1862, 0.6706], ["O", 0.3141, 0.5647, 0.7581], ["O", 0.65, 0.6602, 0.9745], ["Mg", 0.7129, 0.967, 0.7735], ["Mg", 0.0665, 0.2419, 0.8192], ["Mg", 0.1344, 0.4401, 0.5858], ["O", 0.1743, 0.7, 0.4713], ["Mg", 0.0601, 0.5392, 0.9422], ["O", 0.4377, 0.9387, 0.975], ["Mg", 0.7661, 0.9907, 0.5992], ["Mg", 0.3995, 0.8293, 0.6431], ["O", 0.8249, 0.8367, 0.6004], ["Mg", 0.987, 0.5834, 0.5354], ["O", 0.2256, 0.8009, 0.5461], ["Mg", 0.1933, 0.1328, 0.7199], ["Mg", 0.9954, 0.6202, 0.7224], ["O", 0.8284, 0.0005, 0.541], ["Mg", 0.1948, 0.8777, 0.87], ["O", 0.9066, 0.6063, 0.6729], ["O", 0.8273, 0.135, 0.6937], ["Mg", 0.714, 0.7502, 0.6273], ["Mg", 0.3165, 0.9149, 0.7211], ["Mg", 0.3252, 0.5206, 0.6233], ["Mg", 0.4471, 0.6773, 0.754], ["O", 0.3201, 0.5613, 0.8713], ["Mg", 0.095, 0.8064, 0.5038], ["O", 0.6268, 0.3605, 0.7979], ["Mg", 0.6386, 0.3152, 0.9132], ["O", 0.202, 0.2432, 0.4838], ["O", 0.3653, 0.8634, 0.459], ["O", 0.7941, 0.5877, 0.9096], ["Mg", 0.6179, 0.563, 0.9266], ["O", 0.6771, 0.432, 0.957], ["O", 0.4636, 0.7885, 0.549], ["O", 0.9861, 0.9423, 0.8204], ["Mg", 0.446, 0.1814, 0.8997], ["O", 0.6863, 0.2244, 0.5025], ["Mg", 0.1278, 0.0128, 0.7986], ["O", 0.7741, 0.3577, 0.7273], ["O", 0.4359, 0.5733, 0.5872], ["Mg", 0.0627, 0.3117, 0.5017], ["O", 0.8372, 0.3951, 0.6456], ["Mg", 0.58, 0.1061, 0.618], ["O", 0.3669, 0.3114, 0.8816], ["Mg", 0.5761, 0.0461, 0.8413], ["O", 0.6353, 0.2462, 0.6409], ["Mg", 0.1634, 0.5984, 0.8698], ["O", 0.5397, 0.0087, 0.5016], ["Mg", 0.153, 0.3157, 0.6761], ["O", 0.6317, 0.8681, 0.9369], ["O", 0.8408, 0.8133, 0.8915], ["O", 0.9187, 0.704, 0.8245], ["O", 0.458, 0.3349, 0.546], ["O", 0.9747, 0.4711, 0.576], ["Mg", 0.4481, 0.0644, 0.5519], ["O", 0.969, 0.4137, 0.9562], ["O", 0.2124, 0.8872, 0.8158], ["O", 0.2163, 0.5236, 0.9423], ["O", 0.3404, 0.7945, 0.7574], ["O", 0.8536, 0.4553, 0.8209], ["Mg", 0.1716, 0.1726, 0.5774], ["O", 0.6931, 0.6203, 0.8288], ["O", 0.6384, 0.5225, 0.6589], ["O", 0.2845, 0.8218, 0.9134], ["O", 0.8627, 0.1368, 0.6067], ["O", 0.6543, 0.903, 0.8538], ["O", 0.7607, 0.8055, 0.6813], ["O", 0.1, 0.9653, 0.4923], ["O", 0.868, 0.9773, 0.7502], ["O", 0.7311, 0.3777, 0.5698], ["Mg", 0.8601, 0.8359, 0.5407], ["O", 0.2861, 0.9224, 0.6207], ["O", 0.6742, 0.007, 0.6485], ["Mg", 0.5406, 0.6162, 0.8497], ["Mg", 0.919, 0.7938, 0.6482], ["O", 0.7514, 0.8097, 0.7807], ["O", 0.133, 0.3881, 0.8128], ["O", 0.3572, 0.6105, 0.5109], ["O", 0.8491, 0.5492, 0.5084], ["O", 0.6388, 0.9883, 0.7247], ["O", 0.2854, 0.081, 0.5422], ["Mg", 0.3558, 0.9588, 0.9259], ["O", 0.4779, 0.0147, 0.8946], ["Mg", 0.2826, 0.5279, 0.7031], ["O", 0.5414, 0.2031, 0.9462], ["Mg", 0.3708, 0.6988, 0.8943], ["O", 0.5268, 0.6805, 0.9034], ["Mg", 0.8339, 0.6025, 0.7936], ["Mg", 0.4089, 0.4327, 0.7671], ["Mg", 0.6918, 0.0769, 0.5233], ["Mg", 0.4983, 0.3471, 0.8424], ["Mg", 0.7739, 0.5071, 0.6957], ["Mg", 0.5566, 0.3823, 0.664], ["O", 0.4976, 0.4126, 0.7196], ["Mg", 0.0717, 0.7649, 0.8179], ["O", 0.7072, 0.7732, 0.5116], ["O", 0.9666, 0.9466, 0.67], ["O", 0.2452, 0.3755, 0.7205], ["O", 0.1502, 0.6158, 0.7109], ["Mg", 0.0139, 0.496, 0.8238], ["O", 0.0932, 0.7478, 0.8763], ["O", 0.9888, 0.499, 0.7611], ["Mg", 0.1231, 0.8047, 0.9305], ["O", 0.0943, 0.9554, 0.9054], ["O", 0.0321, 0.773, 0.7539], ["Mg", 0.9506, 0.1045, 0.6543], ["O", 0.4352, 0.9458, 0.6814], ["O", 0.8503, 0.847, 0.9777], ["O", 0.1231, 0.4365, 0.6423], ["Mg", 0.9344, 0.674, 0.8847], ["Mg", 0.1567, 0.4656, 0.7631], ["O", 0.6905, 0.6323, 0.5832]]}, "structure_after_r2scan": {"lattice_angstrom": [[12.219, 0.0, 0.0], [0.0, 12.219, 0.0], [0.0, 0.0, 34.167]], "sites_fractional": [["In", 0.991, 0.9642, 0.4508], ["In", 0.2681, 0.285, 0.4352], ["In", 0.9557, 0.4844, 0.4612], ["In", 0.2563, 0.7585, 0.4278], ["In", 0.481, 0.9719, 0.4487], ["In", 0.7751, 0.2548, 0.4553], ["In", 0.4853, 0.4956, 0.4603], ["In", 0.7724, 0.7673, 0.4556], ["As", 0.1095, 0.3926, 0.4029], ["As", 0.384, 0.1258, 0.4042], ["As", 0.1171, 0.8831, 0.3941], ["As", 0.3914, 0.6118, 0.4007], ["As", 0.629, 0.3757, 0.4118], ["As", 0.8823, 0.1174, 0.409], ["As", 0.6341, 0.8732, 0.4063], ["As", 0.8679, 0.6191, 0.4083], ["In", 0.0021, 0.2492, 0.3593], ["In", 0.2555, 0.0084, 0.3565], ["In", 0.993, 0.741, 0.358], ["In", 0.2488, 0.4992, 0.3572], ["In", 0.5103, 0.2553, 0.36], ["In", 0.7522, 0.002, 0.3595], ["In", 0.5081, 0.752, 0.3585], ["In", 0.7447, 0.4966, 0.3604], ["As", 0.125, 0.125, 0.3129], ["As", 0.375, 0.375, 0.3129], ["As", 0.125, 0.625, 0.3129], ["As", 0.375, 0.875, 0.3129], ["As", 0.625, 0.125, 0.3129], ["As", 0.875, 0.375, 0.3129], ["As", 0.625, 0.625, 0.3129], ["As", 0.875, 0.875, 0.3129], ["In", 0.0, 0.0, 0.2682], ["In", 0.25, 0.25, 0.2682], ["In", 0.0, 0.5, 0.2682], ["In", 0.25, 0.75, 0.2682], ["In", 0.5, 0.0, 0.2682], ["In", 0.75, 0.25, 0.2682], ["In", 0.5, 0.5, 0.2682], ["In", 0.75, 0.75, 0.2682], ["As", 0.125, 0.375, 0.2235], ["As", 0.375, 0.125, 0.2235], ["As", 0.125, 0.875, 0.2235], ["As", 0.375, 0.625, 0.2235], ["As", 0.625, 0.375, 0.2235], ["As", 0.875, 0.125, 0.2235], ["As", 0.625, 0.875, 0.2235], ["As", 0.875, 0.625, 0.2235], ["In", 0.0, 0.25, 0.1788], ["In", 0.25, 0.0, 0.1788], ["In", 0.0, 0.75, 0.1788], ["In", 0.25, 0.5, 0.1788], ["In", 0.5, 0.25, 0.1788], ["In", 0.75, 0.0, 0.1788], ["In", 0.5, 0.75, 0.1788], ["In", 0.75, 0.5, 0.1788], ["As", 0.125, 0.125, 0.1341], ["As", 0.375, 0.375, 0.1341], ["As", 0.125, 0.625, 0.1341], ["As", 0.375, 0.875, 0.1341], ["As", 0.625, 0.125, 0.1341], ["As", 0.875, 0.375, 0.1341], ["As", 0.625, 0.625, 0.1341], ["As", 0.875, 0.875, 0.1341], ["In", 0.0007, 0.0059, 0.0876], ["In", 0.2454, 0.2527, 0.09], ["In", 0.001, 0.4989, 0.0897], ["In", 0.2518, 0.751, 0.0851], ["In", 0.5026, 0.9993, 0.0881], ["In", 0.7455, 0.2524, 0.0897], ["In", 0.4857, 0.5149, 0.0875], ["In", 0.7425, 0.7555, 0.0882], ["As", 0.1205, 0.3724, 0.043], ["As", 0.3878, 0.1473, 0.0469], ["As", 0.1337, 0.8914, 0.0404], ["As", 0.3781, 0.64, 0.034], ["As", 0.6117, 0.3782, 0.0482], ["As", 0.8731, 0.1372, 0.0427], ["As", 0.6201, 0.8768, 0.0409], ["As", 0.8644, 0.6149, 0.0472], ["In", 0.9721, 0.2807, 0.9957], ["In", 0.2886, 0.0168, 0.0001], ["In", 0.9763, 0.7651, 0.0114], ["In", 0.2598, 0.4811, 0.9982], ["In", 0.4818, 0.289, 0.9953], ["In", 0.7686, 0.9923, 0.9993], ["In", 0.5216, 0.7707, 0.9773], ["In", 0.7125, 0.5145, 0.0024], ["Mg", 0.5189, 0.6032, 0.6787], ["Mg", 0.8097, 0.4269, 0.9214], ["Mg", 0.8666, 0.3917, 0.5422], ["Mg", 0.3675, 0.7643, 0.5078], ["Mg", 0.9455, 0.9148, 0.8791], ["Mg", 0.2723, 0.5363, 0.8173], ["Mg", 0.2453, 0.2749, 0.8424], ["O", 0.1263, 0.6177, 0.8158], ["O", 0.3433, 0.3996, 0.4756], ["O", 0.9113, 0.3269, 0.4867], ["Mg", 0.3328, 0.1279, 0.7879], ["O", 0.0136, 0.5185, 0.888], ["Mg", 0.6141, 0.2972, 0.754], ["O", 0.7635, 0.2935, 0.8906], ["O", 0.5555, 0.4627, 0.8783], ["Mg", 0.3969, 0.2723, 0.6033], ["Mg", 0.6715, 0.1325, 0.6901], ["Mg", 0.9654, 0.0666, 0.566], ["Mg", 0.6217, 0.3284, 0.5343], ["O", 0.985, 0.2003, 0.9429], ["Mg", 0.5305, 0.838, 0.888], ["Mg", 0.1729, 0.0861, 0.5096], ["Mg", 0.5584, 0.0265, 0.9464], ["O", 0.2112, 0.5714, 0.5845], ["Mg", 0.8854, 0.2839, 0.6955], ["O", 0.0346, 0.2051, 0.6883], ["Mg", 0.5861, 0.5239, 0.7706], ["O", 0.1033, 0.0099, 0.5964], ["Mg", 0.786, 0.2583, 0.6176], ["Mg", 0.6923, 0.2295, 0.84], ["Mg", 0.8662, 0.3578, 0.7753], ["Mg", 0.1797, 0.7127, 0.6723], ["Mg", 0.5977, 0.8604, 0.5361], ["Mg", 0.9685, 0.4889, 0.6377], ["Mg", 0.3165, 0.4305, 0.914], ["Mg", 0.715, 0.472, 0.6152], ["O", 0.0638, 0.1745, 0.5427], ["Mg", 0.6919, 0.7186, 0.7335], ["O", 0.0892, 0.466, 0.5034], ["Mg", 0.8385, 0.1596, 0.9159], ["Mg", 0.2325, 0.5381, 0.4886], ["Mg", 0.0458, 0.8888, 0.7213], ["Mg", 0.365, 0.8523, 0.8083], ["Mg", 0.334, 0.6563, 0.5653], ["Mg", 0.5974, 0.8892, 0.678], ["Mg", 0.7967, 0.9532, 0.7001], ["Mg", 0.8559, 0.0592, 0.8177], ["O", 0.526, 0.1995, 0.7131], ["O", 0.5463, 0.742, 0.6451], ["O", 0.727, 0.0645, 0.9455], ["O", 0.1856, 0.8649, 0.6937], ["Mg", 0.7568, 0.7711, 0.9476], ["O", 0.4456, 0.0033, 0.794], ["O", 0.9253, 0.2009, 0.7929], ["Mg", 0.3639, 0.2371, 0.6959], ["O", 0.3734, 0.284, 0.8005], ["O", 0.6209, 0.0071, 0.5713], ["O", 0.3316, 0.6281, 0.6696], ["Mg", 0.163, 0.6781, 0.759], ["Mg", 0.2361, 0.9279, 0.5708], ["O", 0.3863, 0.4055, 0.9678], ["Mg", 0.4602, 0.4846, 0.5442], ["Mg", 0.7355, 0.9482, 0.898], ["O", 0.4328, 0.5307, 0.8001], ["O", 0.259, 0.0782, 0.9434], ["Mg", 0.7129, 0.5967, 0.5305], ["O", 0.0784, 0.0294, 0.7448], ["Mg", 0.1255, 0.7093, 0.5814], ["Mg", 0.32, 0.2922, 0.524], ["Mg", 0.9356, 0.1061, 0.7439], ["O", 0.7822, 0.5836, 0.7398], ["O", 0.6927, 0.0928, 0.8105], ["O", 0.5439, 0.6487, 0.7327], ["O", 0.1874, 0.1388, 0.8128], ["O", 0.5928, 0.4867, 0.5108], ["Mg", 0.053, 0.3504, 0.9144], ["O", 0.0851, 0.7616, 0.6306], ["Mg", 0.545, 0.676, 0.5927], ["O", 0.1102, 0.2398, 0.8795], ["Mg", 0.7074, 0.469, 0.8484], ["Mg", 0.8826, 0.8384, 0.7822], ["Mg", 0.4849, 0.0463, 0.7335], ["O", 0.0049, 0.723, 0.5446], ["O", 0.4375, 0.7529, 0.8476], ["Mg", 0.1287, 0.9126, 0.6416], ["Mg", 0.1109, 0.1139, 0.9185], ["O", 0.2461, 0.3043, 0.5773], ["O", 0.0456, 0.6902, 0.963], ["Mg", 0.3527, 0.0299, 0.6466], ["O", 0.5526, 0.2035, 0.8669], ["Mg", 0.7127, 0.7649, 0.8327], ["O", 0.3202, 0.0845, 0.7312], ["O", 0.8501, 0.0477, 0.8758], ["O", 0.399, 0.3603, 0.6517], ["O", 0.4393, 0.1155, 0.608], ["O", 0.9146, 0.8334, 0.4771], ["O", 0.248, 0.1565, 0.6579], ["O", 0.2628, 0.5245, 0.756], ["O", 0.6643, 0.6549, 0.9723], ["Mg", 0.6891, 0.9659, 0.7746], ["Mg", 0.0551, 0.2291, 0.8252], ["Mg", 0.1421, 0.4276, 0.5883], ["O", 0.1746, 0.6806, 0.4723], ["Mg", 0.033, 0.5407, 0.9478], ["O", 0.4238, 0.9282, 0.974], ["Mg", 0.7717, 0.9731, 0.6012], ["Mg", 0.394, 0.7986, 0.6527], ["O", 0.8222, 0.8175, 0.6031], ["Mg", 0.994, 0.5675, 0.5389], ["O", 0.236, 0.7832, 0.5456], ["Mg", 0.1698, 0.1205, 0.7126], ["Mg", 0.9548, 0.5967, 0.7204], ["O", 0.8372, 0.9839, 0.5431], ["Mg", 0.1697, 0.8801, 0.8707], ["O", 0.8908, 0.6178, 0.6618], ["O", 0.8342, 0.1276, 0.6971], ["Mg", 0.7314, 0.7151, 0.6362], ["Mg", 0.3072, 0.9062, 0.726], ["Mg", 0.3274, 0.5045, 0.6282], ["Mg", 0.3972, 0.639, 0.7544], ["O", 0.2882, 0.5609, 0.8764], ["Mg", 0.0997, 0.7913, 0.5045], ["O", 0.6349, 0.3566, 0.808], ["Mg", 0.6099, 0.3059, 0.9139], ["O", 0.2071, 0.2281, 0.4876], ["O", 0.3703, 0.8491, 0.4611], ["O", 0.7676, 0.5657, 0.8961], ["Mg", 0.6138, 0.5623, 0.9228], ["O", 0.6695, 0.4237, 0.9522], ["O", 0.4747, 0.7705, 0.5527], ["O", 0.9787, 0.928, 0.8223], ["Mg", 0.4229, 0.1706, 0.9019], ["O", 0.6912, 0.2097, 0.5047], ["Mg", 0.1148, 0.9994, 0.7993], ["O", 0.7627, 0.3352, 0.7304], ["O", 0.4388, 0.5601, 0.5928], ["Mg", 0.0671, 0.2959, 0.5056], ["O", 0.8462, 0.385, 0.6518], ["Mg", 0.5929, 0.1009, 0.6181], ["O", 0.3538, 0.3055, 0.8823], ["Mg", 0.553, 0.0403, 0.8404], ["O", 0.6434, 0.2374, 0.6432], ["Mg", 0.1364, 0.6155, 0.8751], ["O", 0.5453, 0.9902, 0.504], ["Mg", 0.157, 0.2935, 0.6682], ["O", 0.6252, 0.8713, 0.9382], ["O", 0.828, 0.8101, 0.8979], ["O", 0.8808, 0.7098, 0.8244], ["O", 0.4637, 0.3205, 0.5505], ["O", 0.983, 0.4533, 0.5796], ["Mg", 0.4574, 0.047, 0.5543], ["O", 0.935, 0.4156, 0.9578], ["O", 0.2091, 0.8829, 0.8184], ["O", 0.1717, 0.4568, 0.9444], ["O", 0.314, 0.7709, 0.759], ["O", 0.8572, 0.4585, 0.8197], ["Mg", 0.1828, 0.1522, 0.5854], ["O", 0.6572, 0.6059, 0.8182], ["O", 0.6314, 0.4949, 0.6631], ["O", 0.26, 0.815, 0.9125], ["O", 0.8696, 0.1213, 0.6089], ["O", 0.641, 0.8984, 0.8538], ["O", 0.7367, 0.8011, 0.6869], ["O", 0.1046, 0.9527, 0.4951], ["O", 0.8487, 0.9794, 0.7583], ["O", 0.7384, 0.3599, 0.5735], ["Mg", 0.8656, 0.8194, 0.543], ["O", 0.2961, 0.8941, 0.622], ["O", 0.6822, 0.0037, 0.6495], ["Mg", 0.5087, 0.5992, 0.844], ["Mg", 0.9314, 0.7789, 0.6448], ["O", 0.7234, 0.8088, 0.7785], ["O", 0.1337, 0.3784, 0.8157], ["O", 0.3725, 0.594, 0.5116], ["O", 0.8551, 0.5339, 0.5126], ["O", 0.6332, 0.9942, 0.7234], ["O", 0.2947, 0.0638, 0.5465], ["Mg", 0.3397, 0.948, 0.9252], ["O", 0.4622, 0.0033, 0.8946], ["Mg", 0.2196, 0.5036, 0.6985], ["O", 0.5217, 0.1941, 0.9479], ["Mg", 0.3556, 0.698, 0.894], ["O", 0.4965, 0.6899, 0.9204], ["Mg", 0.8102, 0.5946, 0.795], ["Mg", 0.3802, 0.4017, 0.7616], ["Mg", 0.7017, 0.0614, 0.5247], ["Mg", 0.483, 0.3386, 0.8416], ["Mg", 0.7608, 0.4753, 0.6977], ["Mg", 0.5522, 0.3514, 0.6754], ["O", 0.5188, 0.4148, 0.7324], ["Mg", 0.0417, 0.7625, 0.8193], ["O", 0.7152, 0.7576, 0.5143], ["O", 0.9601, 0.9284, 0.6728], ["O", 0.2377, 0.3319, 0.7183], ["O", 0.1115, 0.6175, 0.7082], ["Mg", 0.0143, 0.4872, 0.8277], ["O", 0.0582, 0.7556, 0.8785], ["O", 0.9856, 0.4442, 0.7473], ["Mg", 0.1023, 0.8098, 0.9329], ["O", 0.0773, 0.9587, 0.9087], ["O", 0.0162, 0.7674, 0.7586], ["Mg", 0.9473, 0.088, 0.6576], ["O", 0.4332, 0.9272, 0.6871], ["O", 0.855, 0.8531, 0.9832], ["O", 0.1408, 0.4397, 0.6474], ["Mg", 0.8929, 0.6652, 0.8806], ["Mg", 0.1352, 0.3996, 0.7592], ["O", 0.6909, 0.6123, 0.5884]]}, "definitions": "The barrier for holes is the channel's valence edge less the insulator's, and that for electrons is the insulator's conduction edge less the channel's. By our own rule, the glass's valence edge passes over one filled level for every 20 anions, which in oxides usually puts it 0.2 to 0.7 eV under the highest, and with nitrogen can put it further. Its conduction edge passes over up to as many empty levels that are spread over fewer than ten atoms.", "run_times": ["r²SCAN and HSE06 on the channel's crystal in our DFT code (8 atoms): 52 s on 16 vCPUs (AMD EPYC).", "melt, quench and vibrations of the glass with PET-MAD, 6 runs (132 atoms): 2,167 to 2,276 s each on 4 vCPUs (AMD EPYC).", "r²SCAN relaxation of the glass in our DFT code, 6 runs (132 atoms): 111 to 925 s each on 16 vCPUs (AMD EPYC, Intel Xeon).", "levels of the glass in our DFT code, once with HSE06 and twice with dielectric-dependent PBE0, 6 runs (132 atoms): 323 to 548 s each on 16 vCPUs (AMD EPYC).", "melt and quench of the insulator on the channel with PET-MAD, 10 runs (296 atoms): 781 to 3,601 s each on 16 vCPUs (AMD EPYC, Intel Xeon).", "r²SCAN relaxation of the stack in our DFT code, 10 runs (296 atoms): 312 to 749 s each on 16 vCPUs (AMD EPYC, Intel Xeon)."]}